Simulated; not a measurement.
{"formula": "NiUSe3", "space_group": "Pnma", "property": "band gap", "method": {"name": "HSE06, without phonons or spin–orbit coupling", "program": "dft", "known_error": "We have no test on such magnets, and in our tests on four magnetic dioxides of actinides HSE06 missed the measured gap by 0.3 eV on average."}, "notes": ["HSE06 with spin–orbit coupling isn't set up here for magnets.", "Spin–orbit coupling, which is left out, splits a partly filled f shell, and may change this gap markedly.", "The remaining notes are on the crystal's structure and ground state.", "A partly filled 5f shell has several states in r²SCAN, and a calculation can end in one that is up to 0.1 eV per atom above the lowest, with another gap and another ranking of the magnetic orders.", "The ground state's moments on uranium are the spins alone, without the orbital moments that spin–orbit coupling brings. The real moments on uranium, and their order, may be quite different, or they may vanish.", "r²SCAN puts the filled 5f levels of uranium too high and the empty ones too low, which can close a gap, and then makes its magnetic order unreliable.", "r²SCAN can give a metal moments that are too large, or that the real one lacks, and can choose the wrong order."], "caution": "The crystal's structure or ground state is in some doubt; see the notes after the results.", "values": {"band_gap_eV": 0.67, "gap_type": "direct", "valence_top_at": "Γ", "conduction_bottom_at": "Γ", "least_direct_gap_eV": 0.67, "band_gap_with_spin_orbit_eV": null}, "structure": {"cell": {"a": 7.921, "b": 8.762, "c": 6.157}, "sites": [["Ni", "4a", 0, 0, 0], ["U", "4c", 0.1232, 0.25, 0.4274], ["Se", "4c", 0.4567, 0.25, 0.6366], ["Se", "8d", 0.1571, 0.5485, 0.6797]], "relaxed_in": "r²SCAN", "starting_structure": "a calculated one from the Materials Project"}, "ground_state": {"method": "r²SCAN", "program": "dft", "energy_above_hull_meV_per_atom": 45, "band_gap_eV": 0.0, "band_gap_with_spin_orbit_eV": 0.0, "magnetic_order": "ferromagnetic", "kind_of_order_is_decided_in_this_method": false}, "notes_on_the_results": {"notes": ["Both edges belong to the majority spin.", "The structure was relaxed as a metal's, since r²SCAN leaves it no gap.", "The remaining notes are on the crystal's structure and ground state.", "Another structure of this formula, one built by analogy with a form of MnUSe₃, in space group Cmcm, lies 27 meV per atom below the crystal.", "The magnetic order is undecided, since the lowest states are too close to rank with confidence.", "The ground state's bands, in r²SCAN, touch or overlap only slightly, and that functional can close a real gap.", "Spin–orbit coupling takes the ground state's density of states at the Fermi level from 0.08 to 0.14 per eV per atom."]}, "run_times": {"this_property": ["HSE06 single point with band energies, 3 runs (20 atoms, 54 k-points, spin-polarised): from 24 min (bands at 5 k-points) to 28 min (bands at 6 k-points) on 32 vCPUs (AMD EPYC), summing to 78 min.", "PBEsol+U single point, 2 runs (20 atoms, 8 k-points, spin-polarised): 22 to 61 s each on 4 vCPUs (AMD EPYC).", "PBEsol+U search for the lowest filling of the orbitals (20 atoms, 8 k-points, spin-polarised, light settings): 3.3 min on 4 vCPUs (AMD EPYC).", "Together these used 42 vCPU-hours."]}}